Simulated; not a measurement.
{"formula": "TiAl3", "space_group": "I4/mmm", "property": "relaxed structure and ground state", "method": {"name": "r²SCAN-L", "program": "VASP 6.6.1", "in_general": "The crystal is relaxed with density functional theory in VASP, a plane-wave PAW code, using r²SCAN-L, a meta-GGA functional that takes the density's Laplacian in place of the orbitals' kinetic energy, with spin. DFT starts from a learned potential's guess (PET-MAD or PET-OMat) where that lies near the starting structure, and from the starting structure too where the guess goes far. A few collinear magnetic orders are tried wherever a moment survives, and the relaxation keeps the starting symmetry unless such an order lowers it. All this is at 0 K, for perfectly ordered crystals, without zero-point energy, spin–orbit coupling, a Hubbard U or long-range dispersion forces. VASP gives the energies, forces and stresses, and our own optimiser moves the atoms and the cell, with the stress corrected for the finite cutoff. With moments it converges badly in VASP at these settings. In our tests on 16 small magnets a tenth of its runs failed, and only four crystals had a result after four or more hours on 16 CPUs. Four elements that it doesn't take here converged in it to energies that seem too low by over 0.1 eV per atom, and a compound could do the same.", "caveats": ["In our tests this functional took one or more elements, which it isn't run on, to energies that seem too low by over 0.1 eV per atom. A compound could do the same."]}, "values": {"volume_Å3_per_atom": 15.49, "density_g_per_cm3": 3.45, "formation_energy_eV_per_atom": -0.425, "band_gap_eV": 0.0, "magnetic_order": "none"}, "structure": {"cell": {"a": 3.812, "c": 8.526}, "sites": [["Ti", "2a", 0, 0, 0], ["Al", "2b", 0, 0, 0.5], ["Al", "4d", 0, 0.5, 0.25]], "relaxed_in": "r²SCAN-L", "starting_structure": "a calculated one from the Materials Project", "before_relaxation": {"space_group": "I4/mmm", "cell": {"a": 3.822, "c": 8.561}, "sites": [["Ti", "2a", 0, 0, 0], ["Al", "2b", 0, 0, 0.5], ["Al", "4d", 0, 0.5, 0.25]]}}, "notes_on_the_results": {"notes": ["Relaxed TiAl₃: space group I4/mmm, 4 atoms in the primitive cell, 15.49 Å³ per atom, 3.45 g/cm³", "Neighbours: Ti has 12 Al (4 at 2.70 and 8 at 2.86 Å) [cuboctahedron]. Al1 has 4 Ti at 2.70 Å and 8 Al at 2.86 Å [cuboctahedron]. Al2 has 8 Al (4 at 2.70 and 4 at 2.86 Å) and 4 Ti at 2.86 Å [cuboctahedron]. The shortest Ti–Ti distance is 3.81 Å.", "Formation energy: −0.425 eV per atom, from hcp Ti (space group P6_3/mmc) and fcc Al (space group Fm-3m).", "Magnetism: no moments survive from a start with parallel spins.", "Band gap (r²SCAN-L): none, so it is a metal. The density of states at the Fermi level, averaged over about 0.1 eV, is 0.42 per eV per atom."]}, "run_times": {"this_calculation": ["VASP, r²SCAN-L single point (4 atoms, 75 k-points, spin-polarised, light settings): 55 s on 4 vCPUs (AMD EPYC).", "The learned potential PET-OMat, finite-difference Hessian to precondition DFT's relaxation, 2 runs (4 atoms): 8 to 10 s each on 4 vCPUs (Intel Xeon).", "VASP, r²SCAN-L relaxation (4 atoms, 400 k-points, 3 steps): 2.3 min on 4 vCPUs (AMD EPYC).", "VASP, r²SCAN-L relaxation (4 atoms, 2,025 k-points, 3 steps): 2.9 min on 16 vCPUs (AMD EPYC).", "VASP, r²SCAN-L single point with band energies (4 atoms, 800 k-points, bands at 199 k-points): 2.5 min on 4 vCPUs (AMD EPYC).", "Together these used 70 vCPU-minutes."]}}